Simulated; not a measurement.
{"film": "amorphous In–Ga–Zn oxide (In:Ga:Zn = 1:4:1)", "defect": "one added H", "method": "Plane-wave PAW DFT in VASP 6.6.1, with the potentials In_d, Ga_d_GW, Zn, O and H, at 450 eV, in a periodic amorphous cell of about 72 metal atoms, made self-consistent at the one k-point (¼, ¼, ¼). Each run begins with a rough one in PBEsol, which in a charged cell gives a BRMIX warning, as it starts from neutral atoms. Every run is a single point at a structure that r²SCAN relaxed in our DFT code, in a cell that a learned potential had quenched. A defect's structure is a minimum from a search about one site. It needn't be the lowest there, nor its charge the stable one. The cell has one defect for about 100 O, and a uniform background cancels any charge. Its O are matched to the perfect film's by the least movement, which also names any vacant site, and a distance from the defect is from the nearest of that site and its H. r²SCAN and LAK are meta-GGAs, and HSE06 is a screened hybrid. A shift is a core electron's binding energy, as XPS sees it, less its element's mean in the perfect cell. An initial-state shift has no hole, and is that of the depth of r²SCAN's 1s level, for the metals too. A shift with the hole comes from the cost in total energy of taking an electron from one atom's O 1s, In 3d, Ga 2p or Zn 2p shell and out of the cell, while the valence electrons relax, without spin, and the atoms and the other core electrons are held. That cost less the 1s level's depth is set against its mean over eight O, or two atoms of that metal, drawn at random from the perfect cell, and the difference is added to the initial-state shift. A defect's cell is aligned with the perfect one on the levels of the half of the atoms that lie furthest from the defect. The atoms described are any hydroxyl's O, the nearest metal to any H on metal and, where electrons are trapped, the nearby metal or pair of metals whose spheres gain most s electrons in r²SCAN. Beside an H, those must also match the metals that hold the electrons in our DFT code. If that leaves no O or no metal, the most changed one is added, which is that within 4 Å whose 1s level the defect moves most, up or down. In, Ga and Zn count as bonded to O within 2.65, 2.35 and 2.5 Å, and to H within 2.45, 2.2 and 2.25, and H to O within 1.3.", "film's_making": "The film is modelled by 8 cubic, periodic and stoichiometric cells of 174 atoms, with no surface and no hydrogen of their own. A learned potential cooled each from a melt, at 10 K/ps from 1,900 to 700 K, at no pressure. r²SCAN relaxed the cells to zero pressure, though a cube keeps a shear stress of about 1 GPa, and aged them: it put a vacancy (neutral, and +2) or a proton at each O, or a hydride beside each metal atom, relaxed, undid that and relaxed again, and kept any form that was over 0.04 eV lower with no O–O or metal–metal bond. A wider search can still find lower ones. A sputtered or ALD film isn't made so, and its structure may differ.", "known_errors": "An initial-state shift can have the wrong sign beside a defect: in our first 450 or so defects, r²SCAN's hole added 0.4 to 1.0 eV at a hydroxyl, and took 0.3 to 1.0 eV from a metal with trapped electrons, 0.2 ± 0.1 from a hydride's metal and 0.1 ± 0.2 from an O beside a vacancy. Beside a charged defect that was alone, with no free carriers, the shifts would be roughly 0.2 eV higher for each positive charge and lower for each negative one, which can be 100% of them, and that isn't added. The few drawn atoms leave the zero of the shifts with a hole unsure by about 0.04 eV, or 8% of a shift of 0.5 eV. In five defects' cells, a cutoff of 600 eV or four k-points moved r²SCAN's shifts by at most 0.01 eV, or 2% of their mean size. Between gases, such shifts were within about 5% of those of PySCF with all electrons, though each metal had only two or three gases. No larger cell was tried, and no second code has repeated a film.", "lab_check": "Against hydroxyls' measured O 1s shifts in eight crystalline hydroxides and oxyhydroxides, r²SCAN's were 14% (0.16 eV) off on average, mostly too small, which passes our bar of 25%. LAK's and HSE06's were 12% off. In amorphous InGaZnO₄, ZnGa₂O₄ and ZnAl₂O₄, seven separations of O 1s from a metal's line, less the same in that metal's own oxide, were 92% (0.23 eV) off in r²SCAN, which misses that bar, though the sources themselves scatter by 0.1 to 0.3 eV. The shifts of metal–metal bonds in GaSe and InSe had the right sign and were 33% too small, but are too few for a test. No shift at a vacancy or a hydride was checked.", "series": "XPS shifts: added H atoms in amorphous In–Ga–Zn oxide (In:Ga:Zn = 1:4:1)", "cell": {"name": "cell 8, site 82", "atoms_with_no_defect": "In12 Ga48 Zn12 O102", "side_Å": 12.8, "film's_density_g/cm³": 5.53}, "charge": "+1", "hydrogen_is": "a hydroxyl", "atoms_within_4_Å_of_the_defect_or_described_below,_by_their_numbers_in_this_cell,_xyz_in_Å": "H 174: 0.00 0.00 0.00; O 82: 0.00 0.97 -0.24; O 93: -0.03 -1.29 0.95; Ga 33: -1.52 1.53 0.91; Ga 59: 1.72 1.58 0.37; Ga 35: 1.74 -1.28 1.67; O 128: -0.43 1.32 2.41; O 121: 2.33 -0.70 -1.40; O 168: 2.52 0.33 1.43; Ga 37: -0.84 -0.69 2.82; Ga 25: -0.62 -2.94 0.37; O 106: -2.18 -1.54 -1.60; Ga 16: 1.63 0.74 -2.58; O 90: -2.44 -0.01 2.09; O 88: 2.39 1.96 -1.29; O 136: -3.07 1.48 -0.10; O 84: -1.96 0.80 -2.69; Ga 26: -3.20 0.09 -1.35; Zn 69: 1.47 -2.32 -2.16; O 133: -0.97 3.42 0.68; O 137: 0.16 -3.46 -1.21; O 108: 0.85 -0.80 -3.47; O 139: 0.88 -1.24 3.34; In 2: -1.23 -1.08 -3.41; O 153: 0.51 2.13 -3.24; O 105: 1.91 3.03 1.57", "atoms": [{"line": "O 1s of atom 82", "is": "a hydroxyl's O", "neighbours_(and_how_many_O_each_metal_has)": "Ga at 1.93 Å (4 O), Ga at 1.98 Å (5 O); H at 1.003 Å", "from_the_defect_Å": 1.0, "in_the_perfect_film": "Ga at 1.84 Å (4 O), Ga at 1.87 Å (4 O), Ga at 2.13 Å (6 O)", "moved_from_there_Å": 0.52, "initial-state_shift_in_r²SCAN_eV": 0.73, "of_which_the_change_from_the_perfect_film_eV": 1.07, "shift_with_the_hole_eV": {"r²SCAN": 1.25, "LAK": 1.39, "HSE06": 1.28}}, {"line": "Ga 2p of atom 59", "is": "the most changed metal within 4 Å", "neighbours": "O at 1.82, 1.82, 1.89 and 1.93 Å; nearest metal Ga at 2.99 Å", "from_the_defect_Å": 2.37, "in_the_perfect_film": "O at 1.83, 1.85, 1.87 and 1.91 Å; nearest metal Ga at 2.80 Å", "moved_from_there_Å": 0.2, "initial-state_shift_in_r²SCAN_eV": 0.33, "of_which_the_change_from_the_perfect_film_eV": 0.33, "shift_with_the_hole_eV": {"r²SCAN": 0.39, "LAK": 0.4, "HSE06": 0.4}}], "other_atoms_within_4_Å": {"columns": "the atom (and its neighbours), its distance from the defect in Å, its initial-state shift in r²SCAN, and the change in that from the perfect film, in eV", "rows": ["O 93 (Ga3) 1.60 0.41 0.33", "Ga 33 (5 O, was 4 O) 2.34 0.26 0.19", "Ga 35 (4 O) 2.73 -0.09 0.06", "O 128 (Ga3) 2.78 -0.23 -0.07", "O 121 (Ga2Zn) 2.81 -0.16 0.16", "O 168 (InGa2) 2.91 0.00 0.04", "Ga 37 (6 O) 3.02 0.27 0.32", "Ga 25 (4 O) 3.02 0.20 0.12", "O 106 (InGa2) 3.11 -0.22 0.04", "Ga 16 (5 O, was 6 O) 3.14 0.03 0.05", "O 90 (Ga3Zn, was Ga2Zn) 3.21 -0.01 0.65", "O 88 (Ga3) 3.34 0.39 0.30", "O 136 (Ga3) 3.41 -0.19 -0.07", "O 84 (InGa2) 3.42 -0.42 -0.01", "Ga 26 (5 O) 3.48 -0.45 -0.01", "Zn 69 (4 O) 3.50 0.38 0.05", "O 133 (Ga3) 3.62 0.53 -0.11", "O 137 (GaZn3) 3.67 0.17 0.03", "O 108 (In2GaZn) 3.67 0.29 0.00", "O 139 (Ga3) 3.67 -0.05 0.16", "In 2 (5 O) 3.79 -0.12 0.01", "O 153 (Ga2Zn) 3.91 -0.45 0.09", "O 105 (In2Ga2) 3.91 0.45 0.06"]}, "initial-state_shifts_in_r²SCAN_of_the_cell's_101_O_other_than_a_hydroxyl's": {"mean_change_from_the_perfect_film_of_the_15_within_4_Å_eV": 0.11, "greatest_eV": {"here": 1.26, "at_the_same_sites_in_the_perfect_film": 0.79}, "number_over_+0.8_eV": {"here": 1, "at_the_same_sites_in_the_perfect_film": 0}}, "rough_addition_to_the_shifts_beside_the_defect_if_it_were_alone,_with_no_background_or_free_carriers,_as_a_point_charge_in_the_film's_calculated_static_permittivity_eV": 0.22, "mean_seconds_for_one_hole_on_16_vCPUs,_with_the_last_two_starting_from_r²SCAN's_orbitals": {"the start in PBEsol": 290, "r²SCAN": 440, "LAK": 434, "HSE06": 2823}, "run_times": ["r²SCAN ground state, with core levels and field gradients, in VASP, 2 runs (174 to 175 atoms): 690 to 799 s each on 16 vCPUs (AMD EPYC, Intel Xeon).", "single points with a core hole in r²SCAN, then LAK, then HSE06, in VASP, 2 runs (175 atoms): 3,704 to 4,271 s each on 16 vCPUs (AMD EPYC, Intel Xeon).", "LAK ground state, with core levels and field gradients, in VASP (175 atoms): 918 s on 16 vCPUs (AMD EPYC).", "HSE06 ground state, with core levels and field gradients, in VASP (175 atoms): 2,606 s on 16 vCPUs (AMD EPYC)."]}